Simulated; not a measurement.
{"formula": "Rb4MgU3O12", "space_group": "Im-3m", "property": "band gap", "method": {"name": "HSE06, without phonons or spin–orbit coupling, but for the values that name the coupling", "program": "dft", "known_error": "In our three tests on gaps that end in an empty f level, HSE06 without spin–orbit coupling lay 0 to 1.1 eV above the measured optical gap."}, "notes": ["Whether the gap is direct is left open, since the calculated cell is nearly 4 copies of a smaller one, whose bands it folds together.", "The change that spin–orbit coupling makes to the gap is from HSE06 made self-consistent with it."], "values": {"band_gap_eV": 3.97, "gap_type": null, "least_direct_gap_eV": null, "band_gap_with_spin_orbit_eV": 3.19}, "structure": {"cell": {"a": 8.558}, "sites": [["Rb", "8c", 0.25, 0.25, 0.25], ["Mg", "2a", 0, 0, 0], ["U", "6b", 0, 0.5, 0.5], ["O", "12d", 0.25, 0, 0.5], ["O", "12e", 0.2684, 0, 0]], "relaxed_in": "r²SCAN", "starting_structure": "a calculated one from the Alexandria database"}, "ground_state": {"method": "r²SCAN", "program": "dft", "energy_above_hull_meV_per_atom": 32, "band_gap_eV": 2.4, "band_gap_with_spin_orbit_eV": 1.8, "magnetic_order": "none"}, "run_times": {"this_property": ["HSE06 single point with band energies, 2 runs (20 atoms, 3×3×3 k-mesh): 38 s (bands at 1 k-point) and 54 s (bands at 3 k-points) on 16 vCPUs (Intel Xeon).", "HSE06+SOC single point with band energies (20 atoms, 3×3×3 k-mesh, bands at 1 k-point): 2.1 min on 32 vCPUs (AMD EPYC).", "Together these used 93 vCPU-minutes."]}}